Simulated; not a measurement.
{"formula": "PdAlO2", "space_group": "R-3m", "property": "orbital make-up of the electronic states", "method": {"name": "r²SCAN, with Löwdin's projections of the states", "program": "our DFT code", "known_error": "In our tests on 61 crystals, our DFT code and VASP agreed within 0.05 eV on a centre and 1 point on a share nine times in ten, but another choice of orbitals often changes a share by 10 to 60% of itself, and typically moves a centre by 0.1 eV, or by 0.3 for an early metal's d and 0.7 for a metal's p."}, "notes": ["Our DFT code projects the states on free atoms' orbitals, made orthogonal by Löwdin's method, and our own script averages over energy, so counts and shares are approximate.", "A shell's centre is the mean energy of the middle 80% of its filled states, over all its element's atoms, and its marks are the means around their 10% and 90% points. Its count includes its share of the bonds, so a formally empty shell has one too.", "What a shell has below the lowest energy that is counted, as in the 2s bands of N, O and F, is left out, so its count can be short.", "Energies are from the Fermi level, and states are counted down to −12 eV. A shell may have gaps between its marks, so its centre is a mean and needn't be a level. Weight in a distant band can pull a mark far out, and the centre too.", "Densities of states are of both spins, and are converged to about 5%, except beside narrow peaks and in dips. Those at the Fermi level are averaged over about 0.1 eV, so beside a steep edge they take in its tail.", "The rest of the states lies in shells that aren't named, such as most elements' outer s, or in no orbital, as between the atoms. Most metals' empty p shells aren't projected on, so their neighbours' counts and shares take in part of that weight."], "structure": {"cell": {"a": 2.83, "c": 17.925}, "sites": [["Pd", "3a", 0, 0, 0], ["Al", "3b", 0, 0, 0.5], ["O", "6c", 0, 0, 0.1131]], "relaxed_in": "r²SCAN", "starting_structure": "a calculated one from the Alexandria database"}, "values": {"filled_shells": {"Pd 4d": {"electrons_per_atom": 8.9, "centre_eV": -2.59, "lower_mark_eV": -5.2, "upper_mark_eV": -1.1}, "Al 3p": {"electrons_per_atom": 0.7, "centre_eV": -6.15, "lower_mark_eV": -7.9, "upper_mark_eV": -3.4}, "O 2p": {"electrons_per_atom": 5.1, "centre_eV": -5.29, "lower_mark_eV": -7.9, "upper_mark_eV": -2.9}}, "states_at_the_fermi_level_per_eV_per_atom": 0.11, "mean_states_per_eV_per_atom_in_ranges_from_the_fermi_level": {"−1.5 to 0 eV": 0.42, "−0.3 to 0 eV": 0.1, "0 to 0.3 eV": 0.12, "0 to 1.5 eV": 0.17}, "shares_at_the_fermi_level_percent": {"Pd 4d": 72, "O 2p": 12, "Al 3p": 1, "the rest": 15}, "states_at_the_fermi_level_per_eV_per_atom_of_its_element": {"Pd 4d": 0.32, "Al 3p": 0.002, "O 2p": 0.026}}, "ground_state": {"method": "r²SCAN", "program": "our DFT code", "energy_above_hull_meV_per_atom": 0, "magnetic_order": "none"}, "notes_on_the_results": {"notes": ["Within 1.5 eV of the Fermi level the density of states, per eV and atom and averaged over about 0.1 eV, is highest (1.07) at −1.30 eV. It stays above half of that from −2.83 to −1.02 eV, which reaches beyond those 1.5 eV. Within 1.5 eV of the Fermi level it is lowest (0.000) at the upper end of that range."]}, "run_times": {"this_property": ["Our DFT code, r²SCAN single point with density of states (4 atoms, 15×15×15 k-mesh, 27×27×27 k-mesh for the density of states): 9 s on 16 vCPUs (AMD EPYC)."]}}